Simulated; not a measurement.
{"formula": "Ba8Sb3AsBr4", "space_group": "R-3m", "property": "electric field gradients and quadrupole couplings", "method": {"name": "r²SCAN+rVV10", "program": "dft", "known_error": "In our tests on 74 crystals, 83 quadrupole couplings of various elements lay typically 10% from the measured ones, and within 25% four times in five, though small ones can be far off."}, "notes": ["The gradients are for atoms at rest. Vzz is the tensor's principal value of largest size. A coupling is the size of eQVzz/h, for the isotope's tabulated quadrupole moment Q (Stone, IAEA, INDC(NDS)-0833, 2021). A site's number counts its element's sites in the structure's order.", "Spin–orbit coupling is left out, which can move the gradients at and beside Sb. In our tests it moved some heavy elements' by next to nothing, and Bi's in Bi₂Se₃ by over half.", "The remaining notes are on the crystal's structure and ground state.", "Without spin–orbit coupling, a narrow gap in r²SCAN+rVV10 of a compound of Sb, Te, Hg or Tl can be too wide as well as too narrow.", "With spin–orbit coupling a gap in r²SCAN+rVV10 is usually too narrow, so it needn't be nearer the real one than the gap without."], "values": {"sites": {"Ba1": {"Vzz_1e21_V_per_m2": 5.22, "asymmetry": 0.0, "isotope": "137Ba", "quadrupole_coupling_size_MHz": 29.8, "highest_NQR_line_MHz": 14.9}, "Ba2": {"Vzz_1e21_V_per_m2": 5.05, "asymmetry": 0.03, "isotope": "137Ba", "quadrupole_coupling_size_MHz": 28.8, "highest_NQR_line_MHz": 14.4}, "Sb": {"Vzz_1e21_V_per_m2": 5.34, "asymmetry": 0.24, "isotope": "121Sb", "quadrupole_coupling_size_MHz": 70.1, "highest_NQR_line_MHz": 20.8}, "As": {"Vzz_1e21_V_per_m2": 3.66, "asymmetry": 0.0, "isotope": "75As", "quadrupole_coupling_size_MHz": 27.5, "highest_NQR_line_MHz": 13.8}, "Br1": {"Vzz_1e21_V_per_m2": -5.16, "asymmetry": 0.0, "Vzz_axis": "along c", "isotope": "79Br", "quadrupole_coupling_size_MHz": 38.5, "highest_NQR_line_MHz": 19.2}, "Br2": {"Vzz_1e21_V_per_m2": -4.07, "asymmetry": 0.39, "Vzz_axis": "at 56° to its shortest bond (to Ba)", "isotope": "79Br", "quadrupole_coupling_size_MHz": 30.4, "highest_NQR_line_MHz": 15.6}}}, "structure": {"cell": {"a": 9.883, "c": 23.121}, "sites": [["Ba", "6c", 0, 0, 0.2451], ["Ba", "18h", 0.1621, 0.8379, 0.5767], ["Sb", "9d", 0.5, 0, 0.5], ["As", "3b", 0, 0, 0.5], ["Br", "3a", 0, 0, 0], ["Br", "9e", 0.5, 0, 0]], "relaxed_in": "r²SCAN+rVV10", "starting_structure": "a calculated one from the Alexandria database"}, "ground_state": {"method": "r²SCAN+rVV10", "program": "dft", "energy_above_hull_meV_per_atom": 28, "magnetic_order": "none"}, "notes_on_the_results": {"notes": ["By Löwdin's projections, Br1's p orbital along the axis of Vzz holds 1.83 electrons, and the two across it 1.81 each on average; Br2's p orbital along the axis of Vzz holds 1.82 electrons, and the two across it 1.81 each on average. These counts move charge from anions to cations, so they compare only between sites with like neighbours, and to about 0.03 electron. In our tests an imbalance of under 0.2 electron followed the gradient poorly."]}, "run_times": {"this_property": ["r²SCAN+rVV10 single point with electric field gradients (16 atoms, 4×4×4 k-mesh): 63 s on 4 vCPUs (Intel Xeon).", "r²SCAN+rVV10 single point (16 atoms, 4×4×4 k-mesh): 2.2 min on 4 vCPUs (Intel Xeon).", "Together these used 13 vCPU-minutes."]}}